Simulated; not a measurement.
{"formula": "Ca3Ni8Ag", "space_group": "R3m", "property": "magnetocrystalline anisotropy and orbital moments", "method": {"name": "r²SCAN with spin–orbit coupling, in the projected form, by second variation, summed by tetrahedra, without the spins' canting", "program": "dft", "known_error": "On 20 ferromagnetic metals in our tests, given their measured structures and orders, it had the measured easy direction for 16 and the anisotropy constant within a factor of two for 10, but another order can reverse its sign. r²SCAN has no unique form for spins that can tilt. On 60 random magnets with small cells, in the DFT code but with smearing, older PAW data and coarser k-meshes, the spin–orbit part in its multicollinear form, which we trust less, differed from the projected form's by a median of 21%, and had the other sign for 6."}, "notes": ["The anisotropy is for 0 K, and includes the dipolar energy. We haven't tested the orbital moments against measurements.", "An element's sites are numbered as they come in the structure."], "caution": "The crystal's structure or ground state is in some doubt; see the notes after the results.", "values": {"anisotropy_constant_MJ_per_m3": 0.088, "anisotropy_energy_meV_per_magnetic_atom": 0.012, "easy_axis": "c", "direction_is_clear_of_the_k_point_error": true, "spin_magnetisation_T": 0.16, "orbital_moments_μB": {"spins along c": {"Ni1": 0.035, "Ni2": 0.026, "Ni3": 0.039, "Ni4": 0.027}, "spins along a": {"Ni1": 0.037, "Ni2": 0.028, "Ni3": 0.034, "Ni4": 0.03}}}, "structure": {"cell": {"a": 4.96, "c": 24.376}, "sites": [["Ca", "3a", 0, 0, 0], ["Ca", "3a", 0, 0, 0.128], ["Ca", "3a", 0, 0, 0.5085], ["Ni", "3a", 0, 0, 0.3159], ["Ni", "3a", 0, 0, 0.8162], ["Ni", "9b", 0.1664, 0.8336, 0.9008], ["Ni", "9b", 0.1681, 0.8319, 0.3979], ["Ag", "3a", 0, 0, 0.6302]], "relaxed_in": "r²SCAN", "starting_structure": "a calculated one from the Alexandria database"}, "ground_state": {"method": "r²SCAN", "program": "dft", "energy_above_hull_meV_per_atom": 56, "magnetic_order": "ferromagnetic", "kind_of_order_is_decided_in_this_method": false}, "notes_on_the_results": {"notes": ["Spin–orbit coupling is added to the collinear state by second variation. In r²SCAN the spin moments within atomic spheres are Ca1 −0.03, Ca2 −0.04, Ca3 −0.04, Ni1 0.40, Ni2 0.35, Ni3 0.41, Ni4 0.34 μB.", "The easy axis is c. Spins at right angles to it, along a, cost 0.0119 meV per magnetic atom more, so K = 0.088 MJ/m³, to within about 0.016 from the k-points and how they are summed.", "In meV per magnetic atom, the energy along a less that along c is made of +0.0075 from spin–orbit coupling in second variation with smearing, +0.0044 from removing the smearing and +0.0000 from the dipolar fields between the atoms (without a sample's shape). Half the change in each element's spin–orbit energy is Ca −0.0001, Ni +0.0073, Ag −0.0002. That splits what two elements cause together equally between them, and would add up to the first part if second order were exact. The shares leave out what removing the smearing adds, so they are at best a rough guide to which element causes the anisotropy.", "Orbital moments are means over a site's atoms, projected on orthogonalised (Löwdin) atomic orbitals, in second variation, and positive where parallel to the atom's spin.", "The anisotropy field 2|K|/M would be 1.34 T and the hardness 2.02, but no field, magnetic hardness or energy product is given as a value where μ₀M is under 0.2 T.", "The dipolar part is summed over the spin density of the run without spin–orbit coupling. It leaves out each atom's field on itself, taking an atom to be all the points that lie nearest to it.", "In its projected form, r²SCAN sees the spin density only along the direction that is being tested, so a tilt of the spins away from that direction has no exchange field. Symmetry lets the spins cant when they lie along some of these directions. The projected form leaves out the energy of that canting, which can exceed the whole anisotropy, and reverse its sign.", "The finest k-mesh has 6,912 points. The directions' energies are summed on it by tetrahedra, which have no smearing but converge more slowly with the k-mesh. The density, the spin and orbital moments and the elements' shares have a Gaussian smearing of 0.1 eV. The PAW data and the cutoff, of 528 eV, are the defaults of the DFT code.", "The remaining notes are on the crystal's structure and ground state.", "The magnetic order is undecided, since the lowest states are too close to rank with confidence. DFT often gives a metal weak moments that the real one lacks, so this one's may not be real."]}, "run_times": {"this_property": ["r²SCAN single point (12 atoms, 256 k-points, spin-polarised): 69 s on 8 vCPUs (Intel Xeon).", "NumPy and SciPy, dipolar sum over the spin density: 9 s on 8 vCPUs (Intel Xeon).", "r²SCAN single point with force-theorem magnetic anisotropy, continued from the converged state, 2 runs (12 atoms, 256 k-points, spin-polarised): 6.3 min (2,048-point k-mesh for the non-self-consistent bands) and 12 min (6,912-point k-mesh for the non-self-consistent bands) on 8 vCPUs (Intel Xeon).", "Together these used 2.6 vCPU-hours."]}}